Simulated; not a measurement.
{"formula": "Na2AlF5", "space_group": "Cmcm", "property": "refractive index and optical absorption", "method": {"name": "r²SCAN by independent particles, moved to HSE06's gap, without excitons, local fields, phonons or spin–orbit coupling", "program": "dft", "known_error": "In our tests on 54 crystals with direct gaps over 1.2 eV, it missed the refractive index measured below the gap by 3% on average, while Abbe numbers were about a quarter too high, and absorption near the edge was often only half the measured."}, "notes": ["The onsets rest on HSE06's gap, which is too narrow in such halides, and leave out excitons, which lower a real edge and so take back part of that error. In our tests on five, that gap lay from 1.5 eV under the measured edge of absorption to 0.3 above it.", "The remaining notes are on the crystal's structure and ground state.", "The gap of a halide in r²SCAN is typically 25 to 35% too narrow, by our tests."], "values": {"refractive_index_at_long_wavelengths": 1.3, "electronic_permittivity": 1.69, "refractive_index_at_589_nm": 1.3, "birefringence_at_long_wavelengths": 0.001, "birefringence_at_589_nm": 0.001, "abbe_number": 120, "onset_of_direct_absorption_at_1_per_μm_eV": 9.31, "onset_above_band_gap_eV": 0.55, "onset_of_direct_absorption_at_10_per_μm_eV": 9.72, "direct_absorption_at_589_nm_per_μm": 0, "efficiency_of_an_ideal_solar_cell_0.5_μm_thick_by_direct_absorption_percent": 0.0}, "structure": {"cell": {"a": 3.708, "b": 11.28, "c": 10.328}, "sites": [["Na", "8f", 0, 0.1369, 0.0649], ["Al", "4c", 0, 0.8425, 0.25], ["F", "4c", 0, 0.3313, 0.25], ["F", "8f", 0, 0.048, 0.6276], ["F", "8f", 0, 0.2699, 0.6234]], "relaxed_in": "r²SCAN", "starting_structure": "a calculated one from the Alexandria database"}, "ground_state": {"method": "r²SCAN", "program": "dft", "energy_above_hull_meV_per_atom": 39, "magnetic_order": "none"}, "notes_on_the_results": {"notes": ["Every transition is moved up by 1.41 eV, which makes the least direct gap 8.75 eV, as in HSE06. That is also its band gap.", "The transition across r²SCAN's least direct gap, at Γ, is weak: its Kane energy 2|p|²/m is 0.06 eV, as a mean over polarisations (0.00 along a, 0.00 along b and 0.18 along c). The first transition at that point whose mean Kane energy is 1 eV or more lies 0.57 eV higher.", "Direct absorption that is under 1 per μm, but can still matter in a thick piece, begins at the least direct gap of 8.75 eV.", "The polarisations' onsets lie close together: their spread, from where one reaches 1 per μm to where all do, is 0.03 eV.", "Up to 16 eV, the mean ε₂, smoothed by 0.1 eV, has a peak of 0.68 at 13.6 eV."]}, "run_times": {"this_property": ["HSE06 single point with band energies (16 atoms, 24 k-points, bands at 4 k-points): 7 s on 16 vCPUs (AMD EPYC).", "r²SCAN single point with independent-particle optics (16 atoms, 80 k-points, 40-point k-mesh for the optics, 110 bands, k·p interpolation between the k-points): 98 s on 4 vCPUs (Intel Xeon).", "r²SCAN single point with independent-particle optics (16 atoms, 80 k-points, 1 k-point for the optics, 36 empty bands): 28 s on 4 vCPUs (Intel Xeon).", "Together these used 10 vCPU-minutes."]}}